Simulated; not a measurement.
{"formula": "Y2Si2O7", "space_group": "Pnma", "property": "orbital make-up of the electronic states", "method": {"name": "r²SCAN, with Löwdin's projections of the states", "program": "our DFT code", "known_error": "In our tests on 61 crystals, our DFT code and VASP agreed within 0.05 eV on a centre and 1 point on a share nine times in ten, but another choice of orbitals often changes a share by 10 to 60% of itself, and typically moves a centre by 0.1 eV, or by 0.3 for an early metal's d and 0.7 for a metal's p."}, "notes": ["Our DFT code projects the states on free atoms' orbitals, made orthogonal by Löwdin's method, and our own script averages over energy, so counts and shares are approximate.", "A shell's centre is the mean energy of the middle 80% of its filled states, over all its element's atoms, and its marks are the means around their 10% and 90% points. Its count includes its share of the bonds, so a formally empty shell has one too.", "What a shell has below the lowest energy that is counted, as in the 2s bands of N, O and F, is left out, so its count can be short.", "Energies are from the valence-band top, and states are counted down to −12 eV. A shell may have gaps between its marks, so its centre is a mean and needn't be a level. Weight in a distant band can pull a mark far out, and the centre too.", "The shares of the highest filled and the lowest empty state are means over any states that are degenerate with them. Those within 0.3 eV can differ, since a flatter band nearby can outweigh that state.", "The d shell of Y is wide enough to take in part of the neighbours' states, so its weight in the filled states can be too high.", "The remaining notes are on the crystal's structure and ground state.", "The gap in r²SCAN is typically 20 to 30% too narrow, by our tests."], "caution": "Some of these results are doubtful; see the notes after them.", "structure": {"cell": {"a": 13.68, "b": 8.154, "c": 5.032}, "sites": [["Y", "8d", 0.1255, 0.0096, 0.1605], ["Si", "4c", 0.1812, 0.25, 0.6222], ["Si", "4c", 0.4595, 0.25, 0.1246], ["O", "4c", 0.0797, 0.25, 0.4391], ["O", "4c", 0.1552, 0.25, 0.9336], ["O", "4c", 0.3995, 0.25, 0.8482], ["O", "8d", 0.0476, 0.5812, 0.7913], ["O", "8d", 0.2328, 0.0858, 0.5115]], "relaxed_in": "r²SCAN", "starting_structure": "a calculated one from the Materials Project"}, "values": {"filled_shells": {"Y 4d": {"electrons_per_atom": 1.1, "centre_eV": -2.72, "lower_mark_eV": -4.8, "upper_mark_eV": -1.0}, "Si 3p": {"electrons_per_atom": 0.9, "centre_eV": -3.83, "lower_mark_eV": -6.3, "upper_mark_eV": -1.9}, "O 2p": {"electrons_per_atom": 5.1, "centre_eV": -2.27, "lower_mark_eV": -5.0, "upper_mark_eV": -0.6}}, "shares_within_0.3_eV_of_the_valence_band_top_percent": {"O 2p": 96, "Y 4d": 2, "Si 3p": 1, "the rest": 1}, "shares_within_0.3_eV_of_the_conduction_band_bottom_percent": {"Y 4d": 6, "O 2p": 4, "Si 3p": 2, "the rest": 88}, "shares_of_the_highest_filled_state_percent": {"O 2p": 97, "Y 4d": 1, "the rest": 1}, "shares_of_the_lowest_empty_state_percent": {"Y 4d": 2, "O 2p": 2, "Si 3p": 2, "the rest": 94}}, "ground_state": {"method": "r²SCAN", "program": "our DFT code", "energy_above_hull_meV_per_atom": 5, "magnetic_order": "none"}, "notes_on_the_results": {"notes": ["The rest of the states lies in shells that aren't named, such as most elements' outer s, or in no orbital, as between the atoms. At the conduction-band bottom it is so large that the named shells are a poor description. Most metals' empty p shells aren't projected on, so their neighbours' counts and shares take in part of that weight.", "The remaining notes are on the crystal's structure and ground state.", "The crystal lies 5 meV per atom above another structure of this formula, a measured one (COD 2013549) in space group C2/m."]}, "run_times": {"this_property": ["Our DFT code, r²SCAN single point with density of states (44 atoms, 45 k-points, 308-point k-mesh for the density of states): 56 s on 16 vCPUs (AMD EPYC)."]}}